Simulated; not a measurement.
{"formula": "Rb2BaPb2S4", "space_group": "C2/m", "property": "relaxed structure and formation energy", "method": {"name": "r²SCAN+rVV10", "program": "dft"}, "notes": ["A learned potential took the relaxation's first steps, and DFT finished it. No distortion of lower symmetry was looked for, except any that an order of spins or orbitals brings, so the crystal may be unstable against one.", "The values with spin–orbit coupling rest on a further run, with no atom moved. All the others leave it out. In our tests on four compounds of Pb, formation energies lay 0.12 eV per atom below measured enthalpies on average without the coupling, and 0.03 below with it.", "The hull is built from a list of measured and predicted phases of these elements, in the same method. Most of those were relaxed by a learned potential and then loosely by DFT, which in a few left the potential's cell as it was.", "Without spin–orbit coupling, which lowers free atoms of Tl, Pb, Bi and Po, the cohesive energy is too high.", "A label such as S1 counts that element's sites, in the structure's order.", "The formation energy is relative to bcc Rb, bcc Ba, fcc Pb and orthorhombic S₈.", "Our list of phases has no other structure of this formula, so none was compared.", "With spin–orbit coupling a gap in r²SCAN+rVV10 is usually too narrow, so it needn't be nearer the real one than the gap without."], "caution": "Some of these results are doubtful; see the notes after them.", "structure": {"cell": {"a": 18.451, "b": 4.222, "c": 8.503, "beta": 118.49}, "sites": [["Rb", "4i", 0.1138, 0, 0.5411], ["Ba", "2a", 0, 0, 0], ["Pb", "4i", 0.3093, 0, 0.9513], ["S", "4i", 0.1893, 0, 0.2515], ["S", "4i", 0.4585, 0, 0.2215]], "relaxed_in": "r²SCAN+rVV10", "before_relaxation": {"source": "a calculated one from the Alexandria database", "space_group": "C2/m", "cell": {"a": 18.875, "b": 4.321, "c": 8.525, "beta": 115.71}, "sites": [["Rb", "4i", 0.1146, 0, 0.5463], ["Ba", "2a", 0, 0, 0], ["Pb", "4i", 0.3131, 0, 0.9559], ["S", "4i", 0.1815, 0, 0.2403], ["S", "4i", 0.4552, 0, 0.2179]]}}, "values": {"formation_energy_eV_per_atom": -1.246, "energy_above_hull_meV_per_atom": 45, "cohesive_energy_eV_per_atom": 3.73, "band_gap_eV": 1.53, "gap_is_direct": false, "least_direct_gap_eV": 1.55, "density_g_per_cm3": 4.85, "volume_Å3_per_atom": 32.35, "magnetic_order": "none", "formation_energy_with_spin_orbit_eV_per_atom": -1.214, "band_gap_with_spin_orbit_eV": 1.38, "least_direct_gap_with_spin_orbit_eV": 1.4, "dimensions_of_bonding": 3, "is_polar": false, "nearest_neighbours_Å": {"Pb–S": 2.61, "Ba–S": 3.11, "Rb–S": 3.36}, "neighbours": {"Rb": "7 S at 3.36 to 3.83 Å and 1 Pb at 3.63 Å", "Ba": "6 S (2 at 3.11 and 4 at 3.16 Å) [BaS₆ octahedron, angles 84 to 96°]", "Pb": "3 S (1 at 2.61 and 2 at 2.73 Å) [PbS₃ trigonal pyramid]", "S1": "2 Pb at 2.73 Å (101° apart), 1 Ba at 3.11 Å and 3 Rb (1 at 3.36 and 2 at 3.83 Å)", "S2": "1 Pb at 2.61 Å, 2 Ba at 3.16 Å and 4 Rb (2 at 3.55 and 2 at 3.59 Å)"}, "shortest_distances_of_other_pairs_Å": {"Pb–Pb": 3.42, "Rb–Rb": 3.92, "Ba–Pb": 3.95}, "lowest_mixture_of_other_formulas": [{"formula": "Rb2Pb2S3", "space_group": "C2/c", "share_of_atoms": 0.778, "formation_energy_eV_per_atom": -0.96, "structure_is_from": "OQMD"}, {"formula": "BaS", "space_group": "Fm-3m", "share_of_atoms": 0.222, "formation_energy_eV_per_atom": -2.448, "structure_is_from": "the Materials Project"}], "energy_above_that_mixture_meV_per_atom": 45}, "notes_on_the_results": {"notes": ["Through its 6 S, Ba shares edges with 2 Ba and 4 Pb. Through its 3 S, Pb shares edges with 2 Ba, and corners with 2 Pb (Pb–S–Pb 101°). That count leaves out Rb.", "No moments survive from a start with parallel spins.", "The band gap is indirect, from a point near k = (0, 0.09, 0) to Γ. At their nearest, the two edges' k-points lie 0.14 Å⁻¹ apart. The least direct gap lies at Γ. Here k is in the reciprocal axes of the conventional cell.", "Spin–orbit coupling narrows the gap in r²SCAN+rVV10 little, if at all. In our tests on such compounds of Pb, Bi or Po, that gap was typically 20 to 30% narrower than HSE06's, which may itself be too wide."], "on_the_method": {"known_error": "On compounds with a large volume per atom in our tests, it missed measured formation enthalpies by 0.06 eV per atom and volumes by 1.7% on average. Its competing phases and elements may have used any of our builds. Put on one zero, their energies agreed within 0.13 meV per atom in nine of ten, but about one magnetic run in fifty ended in another state."}}, "run_times": {"relaxation_and_ground_state": ["The learned potential PET-MAD, first guess at the structure, which DFT may not use (9 atoms): 13 s on 4 vCPUs (Intel Xeon).", "r²SCAN+rVV10 single point, 3 runs (9 atoms): from 5 s (24 k-points) to 15 s (36 k-points, spin-polarised) on 4 vCPUs (Intel Xeon), summing to 34 s.", "r²SCAN+rVV10 relaxation (9 atoms, 36 k-points, 7 steps): 8 s on 16 vCPUs (Intel Xeon).", "r²SCAN+rVV10 single point with band energies (9 atoms, 36 k-points, bands at 85 k-points): 4 s on 16 vCPUs (AMD EPYC).", "r²SCAN+rVV10 single point with band energies, 3 runs (9 atoms, 36 k-points): from 10 s (bands at 6 k-points) to 11 s (bands at 15 k-points) on 4 vCPUs (Intel Xeon), summing to 31 s.", "r²SCAN+rVV10+SOC single point with band energies, 2 runs (9 atoms, 24 k-points): 7 s (bands at 12 k-points) and 13 s (with a search for the band edges over many further k-points) on 16 vCPUs (Intel Xeon).", "Together these used 14 vCPU-minutes."]}}